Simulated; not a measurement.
{"material": "GaN with Dy on 4.17% of the cation sites, stress-free", "series": ["GaN with 2 X on cation sites, in a cell of 48 formula units, stress-free: the element X changes", "GaN with n Dy on cation sites, in a cell of 48 formula units, stress-free: the number n changes"], "method": "Plane-wave PAW DFT in our DFT code, with static nuclei, in a neutral periodic cell of 48 formula units, Ga46Dy2N48. Structures were searched with the learned potential PET-MAD, which also proposed the steps, and relaxed on r²SCAN+rVV10's forces at the k-point (¼, ¼, ¼). Values in r²SCAN, PBEsol and LDA are each relaxed again in that functional, on its own lattice, and HSE06's are single points on the r²SCAN+rVV10 structures. Energies, gaps and charges are taken on four k-points that include Γ, after a search for lower electronic states, which also tries spin in the main method, and in the others if the gap is narrow. A gap is between the last filled and the first empty level there, a defect's included. The smooth cutoff is centred at 570 eV, or 510 eV in HSE06. The cell's size and c/a are free, and it keeps its hexagonal shape. The cations are in one fixed quasi-random arrangement. The 4f shell of Dy is held in the core. Coordinations are Hoppe's effective ones, with their weighted bond lengths. The dopants' and vacancies' sites aren't searched again in the reversed state, so it can differ in energy. Uniform reversal is a climbing elastic band on which the columns of atoms along c are held in step. The atoms are otherwise free. A barrier is its top over the starting state. That top wasn't tested for a second unstable direction, so a lower way may lie beside it. The polarisation is half the charge that a reversal moves along c, by Berry phases. Those phases, and the images' and the reversed state's energies, are at (¼, ¼, ¼). The steepest slope is the field along c at which the band's own path would run downhill throughout. Nothing is relaxed in a field, so it only estimates the intrinsic coercive field. Real films switch by nuclei and moving walls, at lower fields. The free path holds no atoms, and its barrier depends on the cell's size. It was searched with PET-MAD, on which its way between the saddles rests. The other methods have only the saddle that is highest in the main one.", "known_errors": ["The checks against measurements give mean differences, for r²SCAN+rVV10 unless another method is named. Our marks were set beforehand. A value's is in brackets, and changes between compositions or stresses have to be within 50% of their size, with 80% going the right way.", "The polarisation, against the remanent one of AlScN, AlBN, AlYN, AlGdN, GaScN and ZnMgO films: 7% off on 15 values (mark 10%); the changes are 37% off; 6 of 6 go the right way. This met our marks.", "The steepest slope of a uniform reversal's energy against its polarisation, in stress-free cells, against alloy films' coercive fields: 4.0 times as large on 9 values (mark 50%). This missed our marks. In clamped AlScN it's 6 times. Films switch by nuclei and moving walls.", "That slope's relative changes, against those of coercive fields: the changes are 39% off; 12 of 14 go the right way. This met our marks.", "Barriers have no measured values. Other dopants weren't checked, nor the effects of vacancies.", "VASP's r²SCAN+rVV10 differs by 1% on 6 barriers (of 228 meV per formula unit on average).", "In undoped crystals, on 24 barriers (of 409 meV per formula unit on average), the differences from the RPA are 3% for r²SCAN+rVV10, 4% for r²SCAN, 8% for PBEsol, 4% for LDA and 2% for HSE06.", "The free path is searched twice, the second time harder, and the lower sound one is kept. ", "Our DFT code warns that the Berry phases' mesh is coarse, but 2×2×4 k-points changed 7 polarisations by 0.2% at most.", "Another quasi-random arrangement of the dopants changed 12 uniform barriers by 4% on average, and 19 meV per formula unit at most."], "starting_state": {"r²SCAN+rVV10": {"a_A": 3.202, "c_A": 5.2, "c_over_a": 1.624, "mean_u": 0.3775, "least_and_most_buckling_of_a_column_A": [0.5, 0.67], "volume_per_cation_site_A3": 23.09, "by_element": {"Ga": {"coordination": 4.0, "bond_A": 1.948, "bader_charge_e": 1.66}, "Dy": {"coordination": 4.0, "bond_A": 2.195, "bader_charge_e": 1.91}, "N": {"coordination": 3.9, "bond_A": 1.952, "bader_charge_e": -1.67}}}, "gap_eV": {"r²SCAN+rVV10": 2.38, "HSE06": 3.26}}, "uniform_reversal": {"by the layered hexagonal structure": {"motion": "Each buckled layer flattens, and buckles the other way.", "barrier_meV_per_formula_unit": {"r²SCAN+rVV10": 456.7, "r²SCAN": 462.7, "PBEsol": 433.0, "LDA": 450.0, "HSE06": 457.8}, "polarisation_uC_per_cm2": {"r²SCAN+rVV10": 131.3, "r²SCAN": 130.7, "PBEsol": 131.0, "LDA": 133.7}, "steepest_slope_as_a_field_there_and_back_MV_per_cm": {"r²SCAN+rVV10": [38.9, 38.9], "r²SCAN": [37.5, 37.5], "PBEsol": [37.4, 37.5], "LDA": [39.1, 38.8]}, "reversed_state's_energy_meV_per_formula_unit": {"r²SCAN+rVV10": 0.0, "r²SCAN": 0.0, "PBEsol": 0.0, "LDA": 0.0}, "r²SCAN+rVV10": {"anions'_mean_travel_against_the_cations_A": 1.274, "effective_charge_of_an_anion_over_that_travel_e": -2.97, "images": {"charge_switched_uC_per_cm2": [0.0, 6.5, 17.5, 35.7, 62.4, 95.2, 131.3, 167.4, 200.3, 227.0, 245.2, 256.1, 262.7], "energy_meV_per_formula_unit": [0.0, 22.0, 83.3, 178.3, 300.8, 412.3, 457.3, 412.3, 300.8, 178.3, 83.3, 22.2, 0.0], "largest_force_left_eV_per_A": 0.08}}, "top": {"r²SCAN+rVV10": {"a_A": 3.332, "c_A": 4.708, "c_over_a": 1.413, "mean_u": 0.5, "least_and_most_buckling_of_a_column_A": [0.0, 0.0], "volume_per_cation_site_A3": 22.64, "by_element": {"Ga": {"coordination": 3.5, "bond_A": 1.944, "bader_charge_e": 1.7}, "Dy": {"coordination": 4.5, "bond_A": 2.216, "bader_charge_e": 1.91}, "N": {"coordination": 3.5, "bond_A": 1.948, "bader_charge_e": -1.71}}}, "gap_eV": {"r²SCAN+rVV10": 1.81, "HSE06": 2.63}}}}, "lowest_free_path_found": {"search": "PET-MAD relaxed 10 paths, towards 1 reversed state. The one that was kept, by its r²SCAN+rVV10 top, began as the route by the layered hexagonal structure, taken by single columns. It has 20 high summits in PET-MAD, of which r²SCAN+rVV10 refined 1.", "barrier_meV_per_formula_unit": {"r²SCAN+rVV10": 112.5, "r²SCAN": 105.7, "PBEsol": 105.4, "LDA": 113.5, "HSE06": 101.8}, "r²SCAN+rVV10": {"barrier_eV_per_cell": 5.4, "barrier_over_the_lowest_uniform_one": 0.25, "columns_at_the_top": {"under a fifth of the way": 13, "on their way": 1, "over four fifths of the way": 10}}, "top": {"r²SCAN+rVV10": {"a_A": 3.211, "c_A": 5.309, "c_over_a": 1.653, "mean_u": 0.4828, "least_and_most_buckling_of_a_column_A": [-0.72, 0.71], "volume_per_cation_site_A3": 23.7, "by_element": {"Ga": {"coordination": 3.9, "bond_A": 1.944, "bader_charge_e": 1.66}, "Dy": {"coordination": 4.0, "bond_A": 2.197, "bader_charge_e": 1.93}, "N": {"coordination": 3.9, "bond_A": 1.948, "bader_charge_e": -1.68}}}, "gap_eV": {"r²SCAN+rVV10": 2.16, "HSE06": 3.03}}}, "changes": {"from": "GaN, stress-free", "the barrier to uniform reversal by the layered hexagonal structure, in meV per formula unit": {"r²SCAN+rVV10": -33.5, "r²SCAN": -32.7, "PBEsol": -35.1, "LDA": -37.0, "HSE06": -31.9, "methods_agree_on_the_sign": "yes"}, "the barrier on the lowest free path found, in meV per formula unit": {"r²SCAN+rVV10": -13.7, "r²SCAN": -14.3, "PBEsol": -13.1, "LDA": -13.1, "HSE06": -14.6, "methods_agree_on_the_sign": "yes"}, "the polarisation that reverses by the layered hexagonal structure, in μC/cm²": {"r²SCAN+rVV10": -2.9, "r²SCAN": -2.8, "PBEsol": -2.7, "LDA": -2.9, "methods_agree_on_the_sign": "yes"}}, "r²SCAN+rVV10_structure_at_the_top_by_the_layered_hexagonal_structure": {"cell_A": [[9.997, 0.0, 0.0], [0.0, 11.544, 0.0], [0.0, 0.0, 9.417]], "fractional_positions": {"Ga": "0.0010 0.0011 0.9675; 0.1659 0.2523 0.9675; 0.0034 0.1674 0.2177; 0.1661 0.4195 0.2179; 0.9968 0.0003 0.4709; 0.1637 0.2580 0.4712; 0.0008 0.1670 0.7210; 0.1660 0.4185 0.7207; 0.9992 0.4996 0.9678; 0.1663 0.7483 0.9666; 0.0032 0.6664 0.2178; 0.1639 0.9138 0.2146; 0.9966 0.4993 0.4710; 0.1617 0.7438 0.4719; 0.9990 0.6655 0.7212; 0.1640 0.9146 0.7233; 0.3319 0.0010 0.9677; 0.5001 0.2498 0.9677; 0.3302 0.1704 0.2152; 0.4975 0.4109 0.2178; 0.5025 0.2557 0.4709; 0.3326 0.1706 0.7230; 0.4999 0.4168 0.7210; 0.3335 0.5000 0.9676; 0.4976 0.7504 0.9641; 0.3289 0.6668 0.2183; 0.4980 0.9206 0.2133; 0.3336 0.5004 0.4712; 0.5020 0.7460 0.4754; 0.3326 0.6659 0.7205; 0.5024 0.9163 0.7246; 0.6674 0.0008 0.9683; 0.8340 0.2482 0.9680; 0.6664 0.1662 0.2175; 0.8362 0.4086 0.2175; 0.6711 0.9998 0.4704; 0.8339 0.2471 0.4708; 0.6665 0.1667 0.7212; 0.8341 0.4143 0.7212; 0.6674 0.4960 0.9657; 0.8360 0.7521 0.9654; 0.8383 0.9229 0.2168; 0.6698 0.4962 0.4735; 0.8361 0.7529 0.4742; 0.6681 0.6656 0.7210; 0.8337 0.9183 0.7221", "Dy": "0.3325 0.0010 0.4699; 0.6675 0.6656 0.2188", "N": "0.0033 0.0039 0.2145; 0.1657 0.2534 0.2153; 0.0029 0.1665 0.4728; 0.1637 0.4221 0.4664; 0.0009 0.0007 0.7240; 0.1654 0.2529 0.7233; 0.0005 0.1675 0.9659; 0.1671 0.4187 0.9722; 0.9971 0.5002 0.2160; 0.1662 0.7477 0.2152; 0.9967 0.6627 0.4742; 0.1476 0.9051 0.4673; 0.9995 0.4991 0.7228; 0.1659 0.7489 0.7232; 0.9991 0.6659 0.9647; 0.1664 0.9153 0.9708; 0.3301 0.0035 0.2127; 0.4980 0.2466 0.2155; 0.3324 0.1884 0.4730; 0.5019 0.4201 0.4732; 0.3319 0.0004 0.7252; 0.5017 0.2502 0.7232; 0.3322 0.1679 0.9653; 0.4983 0.4164 0.9655; 0.3351 0.5005 0.2220; 0.4813 0.7595 0.2157; 0.3326 0.6672 0.4749; 0.5187 0.9072 0.4731; 0.3328 0.4991 0.7167; 0.5004 0.7489 0.7238; 0.3327 0.6651 0.9638; 0.4996 0.9177 0.9650; 0.6674 0.9994 0.2138; 0.8363 0.2446 0.2224; 0.6649 0.1661 0.4667; 0.8343 0.4132 0.4734; 0.6673 0.0015 0.7249; 0.8329 0.2479 0.7165; 0.6672 0.1675 0.9720; 0.8346 0.4137 0.9654; 0.6676 0.4782 0.2158; 0.8524 0.7616 0.2214; 0.6699 0.6631 0.4760; 0.8338 0.9189 0.4735; 0.6678 0.4987 0.7234; 0.8336 0.7513 0.7179; 0.6681 0.6662 0.9635; 0.8341 0.9177 0.9655"}}, "run_times": ["one route's r²SCAN+rVV10 relaxations and elastic bands in our DFT code, with starts and steps from PET-MAD (96 atoms): 687 s on 8 vCPUs (AMD EPYC 9755).", "a search for paths with PET-MAD, and its r²SCAN+rVV10 saddles in our DFT code, 2 runs (96 atoms): 4,325 to 4,512 s each on 16 vCPUs (Intel Xeon 6975P-C, Intel Xeon Platinum 8259CL).", "r²SCAN+rVV10 single points in our DFT code, with a search for lower electronic states and Bader charges (96 atoms): 999 s on 8 vCPUs (AMD EPYC 9755).", "the phases, bands and saddle relaxed again in r²SCAN, in our DFT code, with steps from PET-MAD (96 atoms): 751 s on 8 vCPUs (AMD EPYC 9755).", "r²SCAN single points in our DFT code, with a search for lower electronic states (96 atoms): 528 s on 8 vCPUs (Intel Xeon 6975P-C).", "the phases, bands and saddle relaxed again in PBEsol, in our DFT code, with steps from PET-MAD (96 atoms): 442 s on 8 vCPUs (AMD EPYC 9755).", "PBEsol single points in our DFT code, with a search for lower electronic states (96 atoms): 455 s on 8 vCPUs (AMD EPYC 9755).", "the phases, bands and saddle relaxed again in LDA, in our DFT code, with steps from PET-MAD (96 atoms): 540 s on 8 vCPUs (AMD EPYC 9755).", "LDA single points in our DFT code, with a search for lower electronic states (96 atoms): 394 s on 8 vCPUs (Intel Xeon 6975P-C).", "HSE06 single points in our DFT code, with a search for lower electronic states (96 atoms): 60 s on one H100.", "r²SCAN+rVV10 single points in our DFT code, with a search for lower electronic states and Berry phases (96 atoms): 589 s on 8 vCPUs (AMD EPYC 9755).", "r²SCAN single points in our DFT code, with a search for lower electronic states and Berry phases (96 atoms): 503 s on 8 vCPUs (AMD EPYC 9755).", "PBEsol single points in our DFT code, with a search for lower electronic states and Berry phases (96 atoms): 433 s on 8 vCPUs (AMD EPYC 9755).", "LDA single points in our DFT code, with a search for lower electronic states and Berry phases (96 atoms): 397 s on 8 vCPUs (AMD EPYC 9755)."]}